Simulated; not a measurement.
{"formula": "C5H6N2O2S", "space_group": "P-1", "property": "electric field gradients and quadrupole couplings", "method": {"name": "r²SCAN+rVV10", "program": "dft", "known_error": "In our tests on 74 crystals, 83 quadrupole couplings of various elements lay typically 10% from the measured ones, and within 25% four times in five, though small ones can be far off."}, "notes": ["The gradients are for atoms at rest. Vzz is the tensor's principal value of largest size. A coupling is the size of eQVzz/h, for the isotope's tabulated quadrupole moment Q (Stone, IAEA, INDC(NDS)-0833, 2021). A site's number counts its element's sites in the structure's order.", "Our tests had no ²H, and no ¹⁴N in a molecule. Where water or a CH₃, NH₃ or NH₄ group turns, a measured coupling is an average, and can be far smaller.", "The remaining notes are on the crystal's structure and ground state.", "In a crystal of molecules, the gap in r²SCAN+rVV10 was typically 35 to 45% narrower than by G₀W₀ in our tests."], "caution": "Some of these results are doubtful; see the notes after them.", "values": {"sites": {"C1": {"Vzz_1e21_V_per_m2": 1.36, "asymmetry": 0.59}, "C2": {"Vzz_1e21_V_per_m2": 3.81, "asymmetry": 0.86}, "C3": {"Vzz_1e21_V_per_m2": 3.62, "asymmetry": 0.26}, "C4": {"Vzz_1e21_V_per_m2": -2.44, "asymmetry": 0.96}, "C5": {"Vzz_1e21_V_per_m2": 3.67, "asymmetry": 0.68}, "H1": {"Vzz_1e21_V_per_m2": 2.78, "asymmetry": 0.04, "isotope": "2H", "quadrupole_coupling_size_MHz": 0.192, "highest_NQR_line_MHz": 0.146}, "H2": {"Vzz_1e21_V_per_m2": 2.72, "asymmetry": 0.05, "isotope": "2H", "quadrupole_coupling_size_MHz": 0.188, "highest_NQR_line_MHz": 0.143}, "H3": {"Vzz_1e21_V_per_m2": 2.73, "asymmetry": 0.04, "isotope": "2H", "quadrupole_coupling_size_MHz": 0.189, "highest_NQR_line_MHz": 0.143}, "H4": {"Vzz_1e21_V_per_m2": 2.58, "asymmetry": 0.06, "isotope": "2H", "quadrupole_coupling_size_MHz": 0.178, "highest_NQR_line_MHz": 0.136}, "H5": {"Vzz_1e21_V_per_m2": 2.69, "asymmetry": 0.17, "isotope": "2H", "quadrupole_coupling_size_MHz": 0.186, "highest_NQR_line_MHz": 0.147}, "H6": {"Vzz_1e21_V_per_m2": 2.64, "asymmetry": 0.09, "isotope": "2H", "quadrupole_coupling_size_MHz": 0.182, "highest_NQR_line_MHz": 0.141}, "O1": {"Vzz_1e21_V_per_m2": -15.8, "asymmetry": 0.09, "isotope": "17O", "quadrupole_coupling_size_MHz": 9.78, "highest_NQR_line_MHz": 2.93}, "O2": {"Vzz_1e21_V_per_m2": -15.0, "asymmetry": 0.08, "isotope": "17O", "quadrupole_coupling_size_MHz": 9.28, "highest_NQR_line_MHz": 2.78}, "N1": {"Vzz_1e21_V_per_m2": -7.42, "asymmetry": 0.12, "Vzz_axis": "at 90° to its shortest bond (to C)", "isotope": "14N", "quadrupole_coupling_size_MHz": 3.67, "highest_NQR_line_MHz": 2.86}, "N2": {"Vzz_1e21_V_per_m2": -5.17, "asymmetry": 0.54, "Vzz_axis": "at 88° to the line to its nearest atom, an H", "isotope": "14N", "quadrupole_coupling_size_MHz": 2.56, "highest_NQR_line_MHz": 2.26}, "S": {"Vzz_1e21_V_per_m2": -21.2, "asymmetry": 0.8, "isotope": "33S", "quadrupole_coupling_size_MHz": 35.6, "highest_NQR_line_MHz": 19.6}}}, "structure": {"cell": {"a": 4.88, "b": 5.576, "c": 12.061, "alpha": 100.46, "beta": 98.18, "gamma": 94.62}, "sites": [["C", "2i", 0.0211, 0.272, 0.1245], ["C", "2i", 0.0409, 0.6563, 0.7575], ["C", "2i", 0.323, 0.6925, 0.6077], ["C", "2i", 0.3989, 0.016, 0.7674], ["C", "2i", 0.4297, 0.1336, 0.3965], ["H", "2i", 0.1098, 0.0974, 0.1127], ["H", "2i", 0.1675, 0.417, 0.1103], ["H", "2i", 0.1687, 0.7542, 0.9384], ["H", "2i", 0.1564, 0.6998, 0.5377], ["H", "2i", 0.276, 0.789, 0.2888], ["H", "2i", 0.3698, 0.5031, 0.6018], ["O", "2i", 0.0785, 0.5267, 0.3097], ["O", "2i", 0.2768, 0.1454, 0.4677], ["N", "2i", 0.2442, 0.7923, 0.7183], ["N", "2i", 0.4077, 0.9492, 0.3015], ["S", "2i", 0.3703, 0.2132, 0.8835]], "relaxed_in": "r²SCAN+rVV10", "starting_structure": "a measured one from the Crystallography Open Database"}, "ground_state": {"method": "r²SCAN+rVV10", "program": "dft", "energy_above_hull_meV_per_atom": 174, "magnetic_order": "none"}, "notes_on_the_results": {"notes": ["By Löwdin's projections, N1's p orbital along the axis of Vzz holds 1.53 electrons, and the two across it 1.18 each on average; N2's p orbital along the axis of Vzz holds 1.52 electrons, and the two across it 1.25 each on average. These counts move charge from anions to cations, so they compare only between sites with like neighbours, and to about 0.03 electron. In our tests such counts followed large changes of a gradient, but not always those of about 10%.", "Where the asymmetry is near 1, Vzz's sign and axis say little."]}, "run_times": {"this_property": ["r²SCAN+rVV10 single point with electric field gradients (32 atoms, 144 k-points): 7 s on 16 vCPUs (AMD EPYC).", "r²SCAN+rVV10 single point (32 atoms, 144 k-points): 11 s on 16 vCPUs (AMD EPYC).", "Together these used 4.8 vCPU-minutes."]}}